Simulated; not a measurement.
{"formula": "HoBi2O4I", "space_group": "P4/mmm", "property": "relaxed structure and formation energy", "method": {"name": "r²SCAN", "program": "Our DFT code, and our DFT code for spin–orbit coupling", "known_error": "On compounds of trivalent lanthanides with 4f in the core in our tests, it missed measured volumes by 1.5% and five formation enthalpies by 0.1 eV per atom on average. Its competing phases and elements may have used one too. Put on one zero, their energies agreed within 0.13 meV per atom in nine of ten, but about one magnetic run in fifty ended in another state."}, "notes": ["A learned potential took the relaxation's first steps, and DFT finished it. No distortion of lower symmetry was looked for, except any that an order of spins or orbitals brings, so the crystal may be unstable against one.", "The values with spin–orbit coupling rest on a further run, with no atom moved. All the others leave it out. In our tests on four compounds of Pb, formation energies lay 0.12 eV per atom below measured enthalpies on average without the coupling, and 0.03 below with it.", "The hull is built from a list of measured and predicted phases of these elements, in the same method. Most of those were relaxed by a learned potential and then loosely by DFT, which in a few left the potential's cell as it was.", "Our list of phases has no other structure of this formula, so none was compared.", "Ho is calculated as trivalent, with its 4f electrons held in the core, so their moment and levels are left out. Its PAW file is pslibrary's, regenerated with an added f projector that was set by agreement with VASP.", "The gap in r²SCAN is typically 20 to 30% too narrow, by our tests.", "With spin–orbit coupling a gap in r²SCAN is usually too narrow, so it needn't be nearer the real one than the gap without."], "values": {"formation_energy_eV_per_atom": -2.11, "energy_above_hull_meV_per_atom": 0, "band_gap_eV": 1.78, "gap_is_direct": false, "least_direct_gap_eV": 2.25, "density_g_per_cm3": 8.75, "volume_Å3_per_atom": 18.37, "magnetic_order_without_4f_moments": "none", "formation_energy_with_spin_orbit_eV_per_atom": -1.999, "band_gap_with_spin_orbit_eV": 1.35, "least_direct_gap_with_spin_orbit_eV": 1.57, "dimensions_of_bonding": 3, "is_polar": false, "nearest_neighbours_Å": {"Bi–O": 2.24, "Ho–O": 2.38, "Bi–I": 3.64}, "neighbours": {"Ho": "8 O at 2.38 Å [HoO₈ cube]", "Bi": "4 O at 2.24 Å and 4 I at 3.64 Å", "O": "2 Bi at 2.24 Å and 2 Ho at 2.38 Å", "I": "8 Bi at 3.64 Å"}, "shortest_distances_of_other_pairs_Å": {"Ho–Bi": 3.69, "Ho–Ho": 3.9, "Bi–Bi": 3.9}, "lowest_mixture_of_other_formulas": [{"formula": "Bi4O5I2", "space_group": "P2_1", "share_of_atoms": 0.688, "formation_energy_eV_per_atom": -1.2, "structure_is_from": "the Materials Project"}, {"formula": "Ho2O3", "space_group": "Ia-3", "share_of_atoms": 0.312, "formation_energy_eV_per_atom": -3.938, "structure_is_from": "the Materials Project"}], "energy_above_that_mixture_meV_per_atom": -55}, "measured": ["Measured at an unlisted temperature: a = 3.897 Å and c = 9.559 Å (Schmidt et al., Zeitschrift für anorganische und allgemeine Chemie 626, 125, 2000; COD 1526551). The relaxed volume is 1.2% larger. In the measured cell, the relaxed fractional coordinates put every atom within 0.05 Å of its measured place.", "Measured: volume 18.15 Å³/atom (diffraction)."], "structure": {"cell": {"a": 3.898, "c": 9.672}, "sites": [["Ho", "1a", 0, 0, 0], ["Bi", "2h", 0.5, 0.5, 0.2537], ["O", "4i", 0, 0.5, 0.1404], ["I", "1b", 0, 0, 0.5]], "relaxed_in": "r²SCAN", "before_relaxation": {"source": "a measured one from the Crystallography Open Database", "space_group": "P4/mmm", "cell": {"a": 3.897, "c": 9.559}, "sites": [["Ho", "1a", 0, 0, 0], ["Bi", "2h", 0.5, 0.5, 0.2584], ["O", "4i", 0, 0.5, 0.142], ["I", "1b", 0, 0, 0.5]]}}, "notes_on_the_results": {"notes": ["The formation energy is relative to hcp Ho (with weak ferromagnetic 5d moments in r²SCAN; another order or stacking of that metal may lie slightly lower), rhombohedral Bi, O₂ molecules and solid I₂.", "The relaxed crystal is itself among the listed phases, one from the Materials Project, and the Materials Project or the COD lists a sample in its space group.", "Formation energies here have false steps from one lanthanide to the next. In our tests against measurement, and relative to La₂O₃, the sesquioxides in plain r²SCAN are bound too weakly by 0.4 eV for each Pr, 0.25 for Nd and 0.1 for Sm, and too strongly for Tb to Tm. The steps are smaller in alloys. The energy above the hull mostly cancels these steps. These calculations overstate the lanthanides' contraction. In our r²SCAN tests against measured cells, insulators' volumes were typically 2% too large with Pr or Nd and 1 to 2% too small with Dy to Tm, against 0.5% too large with Y, La or Lu.", "No moments survive from a start with parallel spins.", "The band gap is indirect, from X to Γ. The least direct gap lies at Γ.", "The earlier builds can't add it with PAW files that hold 4f electrons in the core. The two runs' gaps are 1.35 eV with the coupling and 1.77 eV without it, and the gap that is given adds that change to the ground state's own."]}, "run_times": {"relaxation_and_ground_state": ["Our DFT code, r²SCAN single point (8 atoms, 64 k-points, spin-polarised): 9 s on 4 vCPUs (AMD EPYC).", "Our DFT code, r²SCAN relaxation, 2 runs (8 atoms): 11 s (64 k-points, 6 steps) and 12 s (256 k-points, 4 steps) on 4 vCPUs (AMD EPYC).", "Our DFT code, r²SCAN single point with band energies, 2 runs (8 atoms, 64 k-points): 7 s (bands at 14 k-points) and 11 s (bands at 63 k-points) on 4 vCPUs.", "Our DFT code, r²SCAN single point with band energies (8 atoms, 36 k-points, bands at 12 k-points): 23 s on 4 vCPUs (Intel Xeon).", "Our DFT code, r²SCAN+SOC single point with band energies (8 atoms, 36 k-points, bands at 12 k-points, with a search for the band edges over many further k-points): 40 s on 4 vCPUs (Intel Xeon).", "Together these used 7.5 vCPU-minutes."]}}